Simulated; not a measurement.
{"formula": "K2GeSi6O15", "space_group": "Cc", "property": "spin–orbit splittings at the band edges", "method": {"name": "r²SCAN with spin–orbit coupling", "program": "dft", "known_error": "In our tests on 11 semiconductors with no atom heavier than tellurium, r²SCAN's split-off energies were typically 5% under the measured ones (in Carrier and Wei, arXiv:cond-mat/0403409), while its gaps are usually too narrow, and its spin splittings have had only one test against measurement (Sakano et al., arXiv:1205.3005)."}, "notes": ["The bands, and so the gap, were made self-consistent with spin–orbit coupling, with no atom moved.", "Coordinates of k are in the reciprocal axes of the conventional cell.", "The remaining notes are on the crystal's structure and ground state.", "The gap in r²SCAN is typically 20 to 30% too narrow, by our tests."], "values": {"r²SCAN_gap_without_the_coupling_eV": 5.36, "r²SCAN_gap_with_the_coupling_eV": 5.36, "valence_top_at": "near k = (0.12, 0.54, 0)", "conduction_bottom_at": "Γ", "valence_spin_splitting_meV": 1, "valence_spin_splitting_coefficient_α_eV_Å": "under 0.05", "conduction_spin_splitting_meV": 0, "conduction_spin_splitting_coefficient_α_eV_Å": "under 0.05"}, "structure": {"cell": {"a": 12.576, "b": 7.165, "c": 14.807, "beta": 106.89}, "sites": [["K", "4a", 0, 0.0579, 0], ["K", "4a", 0.0365, 0.3134, 0.3067], ["Ge", "4a", 0.2912, 0.2487, 0.8813], ["Si", "4a", 0.0575, 0.2253, 0.7313], ["Si", "4a", 0.2225, 0.4915, 0.5391], ["Si", "4a", 0.2253, 0.0372, 0.2142], ["Si", "4a", 0.2659, 0.0753, 0.5196], ["Si", "4a", 0.3296, 0.4126, 0.2494], ["Si", "4a", 0.4901, 0.0439, 0.0367], ["O", "4a", 0.0317, 0.342, 0.6341], ["O", "4a", 0.096, 0.0158, 0.7082], ["O", "4a", 0.0969, 0.4263, 0.025], ["O", "4a", 0.1494, 0.3325, 0.812], ["O", "4a", 0.2024, 0.2757, 0.5003], ["O", "4a", 0.224, 0.0463, 0.9258], ["O", "4a", 0.2347, 0.0292, 0.1066], ["O", "4a", 0.2353, 0.2547, 0.2484], ["O", "4a", 0.2929, 0.3915, 0.9866], ["O", "4a", 0.2909, 0.4755, 0.6501], ["O", "4a", 0.31, 0.1039, 0.7808], ["O", "4a", 0.3582, 0.4499, 0.8373], ["O", "4a", 0.4004, 0.1137, 0.5488], ["O", "4a", 0.439, 0.176, 0.9485], ["O", "4a", 0.4428, 0.2939, 0.2584]], "relaxed_in": "r²SCAN", "starting_structure": "a measured one from the Crystallography Open Database"}, "ground_state": {"method": "r²SCAN", "program": "dft", "energy_above_hull_meV_per_atom": 0, "magnetic_order": "none"}, "notes_on_the_results": {"notes": ["Without the coupling, neither edge is a threefold level that lies clear of the other bands, so no split-off energy is given.", "Spins at the valence edge: the band's two branches lie 1.1 meV apart. The edge lies 0.199 Å⁻¹ from the zone-boundary point k = (0.5, 0.5, 0), where time reversal makes them meet, and under 1 meV higher than the band there. Near that point they have no splitting that is linear in k, or one with a coefficient under 0.05 eV Å.", "Spins at the conduction edge: the band's two branches lie within 1 meV of each other. Near Γ they have no splitting that is linear in k, or one with a coefficient under 0.05 eV Å."]}, "run_times": {"this_property": ["r²SCAN+SOC single point with band energies (48 atoms, 15 k-points, with a search for the band edges over many further k-points): 4.0 min on 16 vCPUs (AMD EPYC)."]}}